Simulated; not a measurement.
{"formula": "BaMn(SO4)2", "space_group": "R-3", "property": "band gap and magnetic moments under pressure", "method": {"name": "r²SCAN+U (U = 1.7 eV on Mn), from cells of slightly less and more volume with the shape and atoms relaxed, at 0 K", "program": "dft", "known_error": "In our tests of r²SCAN on nine mostly stiff crystals without moments, the gap's dE/d ln V was on average 1.0 eV from the measured one and its dE/dP 7 meV per GPa, though a soft crystal's error per GPa can be many times that, and those tests say nothing of a magnet's slopes."}, "notes": ["The remaining notes are on the crystal's structure and ground state.", "In our tests on oxides of divalent Mn or Ni, the gap in r²SCAN with a U was mostly too narrow, by up to 1.8 eV.", "r²SCAN+U can choose the wrong magnetic order, or give one to a crystal that really has none."], "caution": "The crystal's structure or ground state is in some doubt; see the notes after the results.", "values": {"gap_slope_with_pressure_meV_per_GPa": 33.1, "gap_slope_with_log_volume_eV": -1.86, "least_direct_gap_slope_with_log_volume_eV": -2.11, "log_moment_slope_with_log_volume": 0.0, "hydrostatic_bulk_modulus_GPa": 56.2}, "structure": {"cell": {"a": 4.956, "c": 22.233}, "sites": [["Ba", "3a", 0, 0, 0], ["Mn", "3b", 0, 0, 0.5], ["S", "6c", 0, 0, 0.246], ["O", "6c", 0, 0, 0.3129], ["O", "18f", 0.0087, 0.2884, 0.2255]], "relaxed_in": "r²SCAN+U (U = 1.7 eV on Mn)", "starting_structure": "a calculated one from the Alexandria database"}, "ground_state": {"method": "r²SCAN+U", "program": "dft", "energy_above_hull_meV_per_atom": 9, "band_gap_eV": 5.19, "magnetic_order": "ferromagnetic", "kind_of_order_is_decided_in_this_method": false}, "notes_on_the_results": {"notes": ["With 2% less and more volume (steps of 0.02 in ln V), and the shape and atoms relaxed, in the same magnetic order, the pressure changes by +1.19 and −1.06 GPa, which is a bulk modulus of 56.2 GPa. Each 1% of volume changes a by 0.23% and c by 0.55%.", "The r²SCAN+U gap changes by +36 meV when squeezed and by −38 meV when stretched, so dE/d ln V is −1.86 eV and dE/dP is 33.1 meV per GPa.", "The least direct gap changes by +41 meV when squeezed and by −44 meV when stretched, so its dE/d ln V is −2.11 eV and its dE/dP is 37.6 meV per GPa.", "The integral of the spin density's size, which is 0.42 μB per atom, changes by 0.00% when squeezed and by 0.00% when stretched, so d ln m/d ln V is 0.00. The net moment doesn't change.", "The remaining notes are on the crystal's structure and ground state.", "The magnetic order is undecided, since the lowest states are too close to rank with confidence.", "The gap depends on the order: in r²SCAN+U and on the same k-points, another state, with opposed spins and no net moment, has a gap that is 0.26 eV wider."]}, "run_times": {"this_property": ["r²SCAN+U relaxation in a fixed cell, 5 runs (12 atoms, 256 k-points, spin-polarised): from 12 s (2 steps) to 20 s (4 steps) on 16 vCPUs (AMD EPYC), summing to 77 s.", "r²SCAN+U single point with band energies, 3 runs (12 atoms, 256 k-points, spin-polarised): from 9 s (bands at 50 k-points) to 12 s (bands at 32 k-points) on 16 vCPUs (AMD EPYC), summing to 32 s.", "Together these used 29 vCPU-minutes."]}}